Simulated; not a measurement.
{"formula": "NaAgPdCl6", "space_group": "P4_2nm", "property": "refractive index and optical absorption", "method": {"name": "r²SCAN by independent particles, moved to HSE06's gap, without excitons, local fields, phonons or spin–orbit coupling", "program": "dft", "known_error": "In our tests on 54 crystals with direct gaps over 1.2 eV, it missed the refractive index measured below the gap by 3% on average, while Abbe numbers were about a quarter too high, and absorption near the edge was often only half the measured."}, "notes": ["The onsets share the error of HSE06's gap. We have no test on such crystals, and in our tests on nine compounds of Pd, Pt or Ir without moments, none an oxide, fluoride or chloride, HSE06 missed the measured gap by 0.3 eV on average, either way.", "The remaining notes are on the crystal's structure and ground state.", "r²SCAN puts Cu's and Ag's filled d levels too high, so such a compound's gap is typically 1 to 2 eV too narrow, and can close."], "caution": "Some of these results are doubtful; see the notes after them.", "values": {"refractive_index_at_long_wavelengths": 2.75, "electronic_permittivity": 7.55, "refractive_index_at_589_nm": 2.81, "refractive_index_at_589_nm_by_polarisation": {"across c": 2.78, "along c": 2.89}, "birefringence_at_long_wavelengths": 0.407, "birefringence_at_589_nm": 0.11, "abbe_number": null, "onset_of_direct_absorption_at_1_per_μm_eV": 1.34, "onset_above_band_gap_eV": 0.03, "onset_of_direct_absorption_at_10_per_μm_eV": 1.37, "direct_absorption_at_589_nm_per_μm": 32, "efficiency_of_an_ideal_solar_cell_0.5_μm_thick_by_direct_absorption_percent": 32.6}, "structure": {"cell": {"a": 6.109, "c": 11.471}, "sites": [["Na", "2a", 0, 0, 0], ["Ag", "2a", 0, 0, 0.3216], ["Pd", "2a", 0, 0, 0.6641], ["Cl", "4c", 0.1822, 0.1822, 0.5118], ["Cl", "4c", 0.1912, 0.1912, 0.8095], ["Cl", "4c", 0.226, 0.226, 0.1704]], "relaxed_in": "r²SCAN", "starting_structure": "a calculated one from the Alexandria database"}, "ground_state": {"method": "r²SCAN", "program": "dft", "energy_above_hull_meV_per_atom": 31, "magnetic_order": "none"}, "notes_on_the_results": {"notes": ["Every transition is moved up by 0.69 eV, which makes the least direct gap 1.34 eV, as in HSE06. The band gap in HSE06 is 1.31 eV, and without phonons nothing is absorbed between the two.", "The transition across r²SCAN's least direct gap, at A, is weak: its Kane energy 2|p|²/m is 0.48 eV, as a mean over polarisations (0.72 across c and 0.00 along c). That is summed over the 2 transitions within about 0.03 eV of the lowest. The first transition at that point whose mean Kane energy is 1 eV or more lies 1.91 eV higher. But absorption is strong just above that gap, so the transition across the least direct gap doesn't describe the edge.", "Some polarisation reaches 1 per μm at 1.34 eV, and at 1.52 eV all of them do, a spread of 0.18 eV. By axis, it is first reached at 1.34 eV across c and 1.52 eV along c.", "Up to 8 eV, the mean ε₂, smoothed by 0.1 eV, has peaks of 9.6 at 2.2 eV, 5.4 at 3.4 eV, 2.8 at 5.6 eV and 0.89 at 7.2 eV.", "Light of 589 nm lies above the direct gap, so the index there is the real part of a complex one, which we haven't tested and which can change fast with the wavelength. The mean index doesn't rise from 656 nm to 486, where it is 3.10 and 1.89, so it has no Abbe number.", "Sunlight (AM1.5G) offers 35.6 mA/cm² above the band gap of 1.31 eV, of which a film 500 nm thick on a mirror, with no reflection at its front, absorbs 35.0. With only the radiative loss of a perfect absorber with that gap, a film's efficiency would be 32.6%. That is as uncertain as the absorption near the edge.", "The shift exceeds the gap that it corrects, so the strength of the absorption near the edge is uncertain."]}, "run_times": {"this_property": ["HSE06 single point with band energies (18 atoms, 75 k-points, bands at 7 k-points): 87 s on 16 vCPUs (Intel Xeon).", "r²SCAN single point with independent-particle optics (18 atoms, 72 k-points, 177 bands, k·p interpolation between the k-points): 3.9 min on 4 vCPUs (Intel Xeon).", "r²SCAN single point with independent-particle optics (18 atoms, 72 k-points, 1 k-point for the optics, 37 empty bands): 76 s on 4 vCPUs (Intel Xeon).", "Together these used 44 vCPU-minutes."]}}